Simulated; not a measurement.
{"formula": "Mg6AgIn2", "space_group": "C2/m", "property": "Bader charges", "method": {"name": "r²SCAN, with Bader's analysis of the density", "program": "our DFT code", "known_error": "In our tests on over 100 crystals, our DFT code's and VASP's mean charges of an element differed by 0.01 e in the median, and by about 0.3 e at most, in perchlorates, where our DFT code's match a calculation with all the electrons."}, "notes": ["Sites are numbered by element in the order of the structure's list, and are given only where an element's atoms differ by 0.05 e or more.", "A Bader charge is not an oxidation state: in a salt it's usually smaller, and in an alloy it also counts how the atoms share the space.", "Our own script averages the atoms' charges, and gives any maximum of the density on a bond between two like atoms of a non-metal or metalloid to those atoms.", "Electrons between the atoms, as in an electride, count as an atom's unless the density has a maximum there."], "structure": {"cell": {"a": 9.721, "b": 4.471, "c": 9.276, "beta": 106.83}, "sites": [["Mg", "4i", 0.0036, 0, 0.6778], ["Mg", "4i", 0.3326, 0, 0.1023], ["Mg", "4i", 0.3349, 0, 0.4466], ["Ag", "2a", 0, 0, 0], ["In", "4i", 0.3347, 0, 0.7768]], "relaxed_in": "r²SCAN", "starting_structure": "a calculated one from the Alexandria database"}, "values": {"mean_charges_e": {"Mg": 1.08, "Ag": -1.49, "In": -2.49}, "charges_of_unlike_sites_e": {"Mg1": 1.14, "Mg2": 1.39, "Mg3": 0.7}, "mean_basin_volumes_Å3": {"Mg": 11.4, "Ag": 32.2, "In": 46.3}}, "ground_state": {"method": "r²SCAN", "program": "our DFT code", "energy_above_hull_meV_per_atom": 51, "magnetic_order": "none"}, "notes_on_the_results": {"notes": ["The remaining notes are on the crystal's structure and ground state.", "The crystal lies 51 meV per atom above another structure of this formula, one from Alexandria in space group P-62m."]}, "run_times": {"this_property": ["Our DFT code, r²SCAN single point with Bader charges (9 atoms, 576 k-points): 23 s on 16 vCPUs (Intel Xeon)."]}}